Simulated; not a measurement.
{"formula": "MnWO4", "space_group": "P2/c", "property": "the elastic constants, and the bulk, shear and Young's moduli", "method": {"name": "small strains, starting from the crystal as relaxed in vdW-DF-cx", "program": "VASP 6.6.1", "run_in": "vdW-DF-cx", "as_run": ["VASP strained the relaxed crystal, in vdW-DF-cx."], "in_general": "The cell is strained slightly along each independent direction, its atoms are relaxed, and the elastic constants are read from the stresses, in the ground state's own method and magnetic order. The moduli are Hill's means for a dense polycrystal at 0 K. They say how a perfect crystal gives at first, and nothing of when it yields or breaks. Our DFT code, VASP or ABINIT gives the forces and stresses, and our own scripts fit the constants to them. Outside our DFT code they also relax the atoms, and they correct VASP's stress for its cutoff."}, "notes": ["VASP strained the relaxed crystal, in vdW-DF-cx."], "structure": {"cell": {"a": 4.726, "b": 5.715, "c": 4.98, "beta": 91.08}, "sites": [["Mn", "2e", 0, 0.1762, 0.25], ["W", "2f", 0.5, 0.6778, 0.25], ["O", "4g", 0.2425, 0.1234, 0.5994], ["O", "4g", 0.283, 0.394, 0.0624]], "relaxed_in": "vdW-DF-cx", "starting_structure": "a measured one from the Crystallography Open Database"}, "values": {"bulk_modulus_in_GPa": 132, "shear_modulus_in_GPa": 59, "Young's_modulus_in_GPa": 155}, "notes_on_the_results": {"notes": ["Elastic constants in GPa (atoms relaxed under strains of about 1%, x along a and y in the plane of a and b): C₁₁ = 188, C₁₂ = 88.4, C₁₃ = 102, C₂₂ = 185, C₂₃ = 94.5, C₃₃ = 269, C₄₄ = 69.0, C₅₅ = 72.1, C₆₆ = 46.1, C₁₅ = 8.9, C₂₅ = −4.4, C₃₅ = 16.4, C₄₆ = −8.6.", "A polycrystal, by Hill's mean: bulk modulus 132 GPa, shear modulus 59.4 GPa, Young's modulus 155 GPa, Poisson's ratio 0.30."]}, "run_times": {"this_calculation": ["The learned potential PET-OMat, finite-difference Hessian to precondition DFT's relaxation, 9 runs (24 atoms): 10 to 12 s each on 4 vCPUs (AMD EPYC), summing to 1.7 min.", "VASP, vdW-DF-cx relaxation in a fixed cell for the elastic constants, 9 runs (24 atoms, 72 k-points, spin-polarised): from 12 min (4 steps) to 25 min (5 steps) on 32 vCPUs, summing to 2.7 h.", "Together these used 87 vCPU-hours."]}}